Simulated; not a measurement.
{"formula": "ZrPd6In5", "space_group": "Immm", "property": "Bader charges", "method": {"name": "r²SCAN, with Bader's analysis of the density", "program": "our DFT code", "known_error": "In our tests on over 100 crystals, our DFT code's and VASP's mean charges of an element differed by 0.01 e in the median, and by about 0.3 e at most, in perchlorates, where our DFT code's match a calculation with all the electrons."}, "notes": ["Sites are numbered by element in the order of the structure's list, and are given only where an element's atoms differ by 0.05 e or more.", "A Bader charge is not an oxidation state: in a salt it's usually smaller, and in an alloy it also counts how the atoms share the space.", "Our own script averages the atoms' charges, and gives any maximum of the density on a bond between two like atoms of a non-metal or metalloid to those atoms.", "Electrons between the atoms, as in an electride, count as an atom's unless the density has a maximum there."], "values": {"mean_charges_e": {"Zr": 1.74, "Pd": -0.73, "In": 0.53}, "charges_of_unlike_sites_e": {"Pd1": -0.79, "Pd2": -0.7, "In1": 0.44, "In2": 0.6, "In3": 0.51}, "mean_basin_volumes_Å3": {"Zr": 13.2, "Pd": 19.0, "In": 16.9}}, "structure": {"cell": {"a": 4.65, "b": 6.598, "c": 13.8}, "sites": [["Zr", "2a", 0, 0, 0], ["Pd", "4h", 0, 0.257, 0.5], ["Pd", "8l", 0, 0.2459, 0.1661], ["In", "2d", 0.5, 0, 0.5], ["In", "4i", 0, 0, 0.3343], ["In", "4j", 0.5, 0, 0.1648]], "relaxed_in": "r²SCAN", "starting_structure": "a calculated one from the Alexandria database"}, "ground_state": {"method": "r²SCAN", "program": "our DFT code", "energy_above_hull_meV_per_atom": 35, "magnetic_order": "none"}, "run_times": {"this_property": ["Our DFT code, r²SCAN single point with Bader charges (12 atoms, 432 k-points): 13 s on 16 vCPUs (AMD EPYC)."]}}